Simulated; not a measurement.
{"formula": "Si", "space_group": "I-43m", "property": "elastic stiffness", "method": {"name": "r²SCAN, from the stresses under strains of about 1% with the atoms relaxed, at 0 K", "program": "dft", "known_error": "In our tests of r²SCAN on semiconductors and insulators without moments, the bulk modulus was typically 6% from the measured one (167 crystals), and the shear modulus 4%, mostly too high (57)."}, "notes": ["The constants are the independent ones, in Voigt's notation.", "The first three moduli are a polycrystal's, as Hill's means of Reuss's and Voigt's bounds, and they give the sound speeds and the Debye temperature. The hydrostatic bulk modulus is a single crystal's, in the limit of zero pressure. The minimum conductivity is Cahill's estimate of what vibrations alone would carry in the same solid fully disordered, at high temperature, and isn't the crystal's.", "An elastically stable crystal can still have unstable vibrations.", "The remaining notes are on the crystal's structure and ground state.", "The gap in r²SCAN is typically 20 to 30% too narrow, by our tests."], "caution": "The crystal's structure or ground state is in some doubt; see the notes after the results.", "structure": {"cell": {"a": 10.061}, "sites": [["Si", "2a", 0, 0, 0], ["Si", "8c", 0.1357, 0.1357, 0.1357], ["Si", "12d", 0.25, 0.5, 0], ["Si", "24g", 0.0847, 0.0847, 0.3567]], "relaxed_in": "r²SCAN", "starting_structure": "a calculated one from the Alexandria database"}, "values": {"bulk_modulus_GPa": 86.6, "shear_modulus_GPa": 51.6, "young_modulus_GPa": 129, "poisson_ratio": 0.25, "elastically_stable": true, "elastic_constants_GPa": {"C11": 159, "C12": 50.1, "C44": 49.6}, "density_g_per_cm3": 2.11, "hydrostatic_bulk_modulus_GPa": 86.6, "bulk_modulus_bounds_GPa": [86.6, 86.6], "shear_modulus_bounds_GPa": [51.5, 51.6], "universal_anisotropy_index": 0.02, "bulk_over_shear_modulus": 1.68, "young_moduli_along_x_y_z_GPa": [136, 136, 136], "linear_compressibilities_along_x_y_z_per_TPa": [3.85, 3.85, 3.85], "longitudinal_sound_speed_km_per_s": 8.59, "transverse_sound_speed_km_per_s": 4.95, "mean_sound_speed_km_per_s": 5.49, "debye_temperature_K": 582, "minimum_lattice_thermal_conductivity_W_per_m_K": 1.3}, "measured": ["Measured on Si (diamond type, Fd-3m): Debye temperature 625 K.", "Measured on Si (Fd-3m): Debye temperature 645 K (single crystal, 280 K).", "Measured on Si (diamond, Fd-3m): Debye temperature 650 K (0 K).", "Measured on Si (Fd-3m): Poisson's ratio 0.28 (298 K).", "Measured on Si (Fd-3m): Poisson's ratio 0.279.", "Measured on Si (cubic, Fd-3m): Poisson's ratio 0.28.", "Measured on Si (Fd-3m): Young's modulus 162 GPa.", "Measured on Si (phase not stated): Young's modulus 165 GPa (melt-infiltrated phase in composite matrix, nanoindentation).", "Measured on Si (Fd-3m): Young's modulus 163 GPa.", "Measured on Si (cubic diamond, Fd-3m): bulk modulus 98 GPa (298 K).", "Measured on Si (diamond, Fd-3m): bulk modulus 98 GPa.", "Measured on Si (α): density 2.33 g/cm³ (298 K).", "Measured on Si (phase not stated): density 2.332 g/cm³ (single crystal, 77.2 K).", "Measured on Si (Fd-3m): longitudinal speed of sound 8.929 km/s (298 K, quasi-isotropic).", "Measured on Si (Fd-3m): longitudinal speed of sound 9.2 km/s.", "Measured on Si (Fd-3m): longitudinal speed of sound 8429 m/s.", "Measured on Si (Fd-3m): shear modulus 64 GPa (300 K).", "Measured on Si (Fd-3m): shear modulus 66.6 GPa (isotropic aggregate from single-crystal elastic constants).", "Measured on Si (Fd-3m): shear modulus 66.6 GPa (isotropic aggregate from single-crystal elastic data).", "Measured on Si (Fd-3m): transverse speed of sound 5.34 km/s.", "Measured on Si (Fd-3m): transverse speed of sound 5.84 km/s.", "Measured on Si (cubic, Fd-3m): transverse speed of sound 5.344 km/s (0 K)."], "ground_state": {"method": "r²SCAN", "program": "dft", "energy_above_hull_meV_per_atom": 108, "magnetic_order": "none"}, "notes_on_the_results": {"notes": ["The remaining notes are on the crystal's structure and ground state.", "Another structure of this formula, a measured one (COD 4104917) in space group Fd-3m, lies 108 meV per atom below the crystal."]}, "run_times": {"this_property": ["r²SCAN relaxation in a fixed cell for the elastic constants, 2 runs (23 atoms, 32 k-points, 5 steps): 18 to 21 s each on 16 vCPUs (AMD EPYC).", "r²SCAN relaxation in a fixed cell for the elastic constants (23 atoms, 32 k-points, 3 steps): 24 s on 4 vCPUs (AMD EPYC).", "Together these used 12 vCPU-minutes."]}}